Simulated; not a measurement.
{"formula": "Ba2V2Te2O11", "space_group": "P2_1/m", "property": "the gap and the moments in a hybrid functional", "method": {"name": "a hybrid functional, starting from the crystal as relaxed in r²SCAN", "program": "dft", "settings": {"hybrid": "r2SCAN0"}, "run_in": "r²SCAN0", "as_run": ["The DFT code calculated the crystal as relaxed in r²SCAN, with no atom moved, in r²SCAN0, which has 25% exact exchange at every range, with the rest of exchange and correlation from r²SCAN."], "in_general": "Bands and any moments are made self-consistent in the hybrid from the ground state's magnetic order, with atoms held and without spin–orbit coupling. The less a crystal screens, the more exact exchange it needs. In our tests against 125 nonmagnetic solids' measured gaps, HSE06 was mostly nearer where PBE0 gave under 5 eV, which averaged 0.5 too wide. PBE0 was nearer above. Beyond 6.5 eV both fell short. The DFT code gives the levels and the moments, and our own scripts find the band edges among them."}, "notes": ["The DFT code calculated the crystal as relaxed in r²SCAN, with no atom moved, in r²SCAN0, which has 25% exact exchange at every range, with the rest of exchange and correlation from r²SCAN."], "structure": {"cell": {"a": 7.525, "b": 7.684, "c": 9.629, "beta": 93.81}, "sites": [["Ba", "2e", 0.1313, 0.25, 0.3556], ["Ba", "2e", 0.8662, 0.25, 0.9275], ["V", "2e", 0.3887, 0.25, 0.0754], ["V", "2e", 0.6854, 0.25, 0.5131], ["Te", "4f", 0.289, 0.0359, 0.7382], ["O", "2e", 0.1959, 0.25, 0.6464], ["O", "2e", 0.3385, 0.25, 0.8896], ["O", "2e", 0.4846, 0.25, 0.4346], ["O", "2e", 0.6145, 0.25, 0.1175], ["O", "2e", 0.6787, 0.25, 0.6832], ["O", "4f", 0.082, 0.5195, 0.8195], ["O", "4f", 0.1949, 0.5676, 0.5507], ["O", "4f", 0.2957, 0.0751, 0.1422]], "relaxed_in": "r²SCAN", "starting_structure": "a measured one from the Crystallography Open Database"}, "values": {"band_gap_by_r²SCAN0_in_eV": 5.56}, "notes_on_the_results": {"notes": ["Band gap (r²SCAN0): 5.56 eV, indirect, from the zone-boundary point k = (0.5, 0, 0) to the zone-boundary point k = (0.5, 0, −0.5). The least direct gap is 5.59 eV, at the zone-boundary point k = (0.5, 0, −0.5). r²SCAN's own gap is 3.55 eV, and its least direct gap is 3.57 eV. Here k is in the reciprocal axes of the conventional cell."]}, "run_times": {"this_calculation": ["r²SCAN0 single point with band energies (34 atoms, 12 k-points, bands at 6 k-points): 40 s on 16 vCPUs (AMD EPYC)."]}}